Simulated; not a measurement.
{"formula": "Cd2Sn2As3P", "space_group": "C2", "property": "Raman spectrum", "method": {"name": "harmonic modes at Γ, from force constants by displacements in r²SCAN+rVV10, and Born charges and Raman tensors by perturbation theory in r²SCAN, with Placzek's formula for a powder's areas at 532 nm and 300 K, off resonance", "program": "The DFT code, with our own scripts for the modes, their symmetries and their areas", "known_error": "In our tests on 40 insulators, half of 110 measured Raman lines were met within 1.4%, and nine in ten within 7%."}, "notes": ["Strongest means of largest area. Widths aren't calculated, and a narrow line may stand taller.", "Stability away from Γ wasn't calculated.", "The values leave out spin–orbit coupling.", "The remaining notes are on the crystal's structure and ground state.", "The ground state's two gaps alone don't show whether spin–orbit coupling has inverted the bands."], "caution": "Some of these results are doubtful; see the notes after them.", "values": {"lines_allowed_by_symmetry": 21, "strongest_line_cm-1": null, "strongest_line_percent_of_area": null, "strongest_line_efficiency_1e-9_per_cm_per_sr": null, "total_efficiency_1e-9_per_cm_per_sr": null, "lines": [{"frequency_cm-1": 45, "symmetry": "A", "area_percent_of_strongest": null, "kinetic_energy_and_motion": "Cd 60%, As 24%"}, {"frequency_cm-1": 46, "symmetry": "B", "area_percent_of_strongest": null, "kinetic_energy_and_motion": "Cd 60%, As 24%"}, {"frequency_cm-1": 63, "symmetry": "B", "area_percent_of_strongest": null, "kinetic_energy_and_motion": "Cd 47%, Sn 34%, As 16%"}, {"frequency_cm-1": 68, "symmetry": "A", "area_percent_of_strongest": null, "kinetic_energy_and_motion": "Cd 61%, Sn 22%"}, {"frequency_cm-1": 78, "symmetry": "A", "area_percent_of_strongest": null, "kinetic_energy_and_motion": "Sn 47%, As 29%, Cd 23%"}, {"frequency_cm-1": 82, "symmetry": "B", "area_percent_of_strongest": null, "kinetic_energy_and_motion": "Sn 55%, Cd 22%, As 16%"}, {"frequency_cm-1": 137, "symmetry": "B", "area_percent_of_strongest": null, "kinetic_energy_and_motion": "Cd 58%, Sn 35%"}, {"frequency_cm-1": 141, "symmetry": "A", "area_percent_of_strongest": null, "kinetic_energy_and_motion": "Cd 54%, Sn 41%"}, {"frequency_cm-1": 165, "symmetry": "A", "area_percent_of_strongest": null, "kinetic_energy_and_motion": "Sn 58%, Cd 35%"}, {"frequency_cm-1": 185, "symmetry": "B", "area_percent_of_strongest": null, "kinetic_energy_and_motion": "As 88%"}, {"frequency_cm-1": 193, "symmetry": "A", "area_percent_of_strongest": null, "kinetic_energy_and_motion": "As 85%"}, {"frequency_cm-1": 194, "symmetry": "B", "area_percent_of_strongest": null, "kinetic_energy_and_motion": "As 72%, Cd 25%"}, {"frequency_cm-1": 195, "symmetry": "A", "area_percent_of_strongest": null, "kinetic_energy_and_motion": "As 72%, Cd 28%"}, {"frequency_cm-1": 205, "symmetry": "B", "area_percent_of_strongest": null, "kinetic_energy_and_motion": "As 87%"}, {"frequency_cm-1": 221, "symmetry": "B", "area_percent_of_strongest": null, "kinetic_energy_and_motion": "As 58%, Sn 38%"}, {"frequency_cm-1": 222, "symmetry": "A", "area_percent_of_strongest": null, "kinetic_energy_and_motion": "As 67%, Sn 29%"}, {"frequency_cm-1": 229, "symmetry": "B", "area_percent_of_strongest": null, "kinetic_energy_and_motion": "As 66%, Sn 33%"}, {"frequency_cm-1": 230, "symmetry": "A", "area_percent_of_strongest": null, "kinetic_energy_and_motion": "As 64%, Sn 36%"}, {"frequency_cm-1": 281, "symmetry": "B", "area_percent_of_strongest": null, "kinetic_energy_and_motion": "P 88%; stretches Cd–P"}, {"frequency_cm-1": 309, "symmetry": "A", "area_percent_of_strongest": null, "kinetic_energy_and_motion": "P 86%; stretches Sn–P and Cd–P"}, {"frequency_cm-1": 325, "symmetry": "B", "area_percent_of_strongest": null, "kinetic_energy_and_motion": "P 87%; stretches Sn–P"}], "optical_modes_by_where_symmetry_allows_them": {"Raman and infrared": "10A + 11B"}, "mean_electronic_permittivity": null}, "structure": {"cell": {"a": 13.291, "b": 6.078, "c": 6.043, "beta": 116.79}, "sites": [["Cd", "4c", 0.1204, 0, 0.8606], ["Sn", "4c", 0.1243, 0.4886, 0.3774], ["As", "2a", 0, 0.7381, 0], ["As", "4c", 0.2502, 0.7404, 0.7494], ["P", "2b", 0, 0.2542, 0.5]], "relaxed_in": "r²SCAN+rVV10", "starting_structure": "a calculated one from the Open Quantum Materials Database"}, "ground_state": {"method": "r²SCAN+rVV10", "program": "dft", "energy_above_hull_meV_per_atom": 2, "magnetic_order": "none"}, "notes_on_the_results": {"notes": ["In r²SCAN+rVV10 the crystal has almost no gap, so any laser would be in resonance.", "In r²SCAN+rVV10 the least direct gap is only 0.17 eV, which is too small for us to rely on the response to a field.", "The response to a field didn't converge with the k-points.", "The DFT code puts the error of ε∞ at 2.6.", "In r²SCAN+rVV10 the least direct gap is only 0.17 eV, which is too small for us to rely on a response of third order. So the lines' areas, the permittivity and any longitudinal frequency are unsettled, and nothing that rests on them counts as a value.", "Its lines under 50 cm⁻¹ aren't counted among the strongest, in the shares or in the efficiencies. They lie close to the laser's own line, and their areas go nearly as the inverse square of an unsure frequency. As calculated, and in percent of the strongest line above 50 cm⁻¹, those areas are under 1 at 45 and 5 at 46 cm⁻¹.", "By the unsettled areas, the line of largest area above 50 cm⁻¹, at 193 cm⁻¹ and of symmetry A, has an efficiency of 26993 × 10⁻⁹ per cm and steradian, and 29% of the area of all the transverse lines above 50 cm⁻¹. Together, they have 92379 in the same unit.", "The Raman tensors hadn't quite settled with the k-points and the real-space grids. The DFT code bounds their error by 19% of the largest entry, and a strength goes as their square.", "With a least direct gap of only 0.17 eV in r²SCAN+rVV10, the Raman strengths are rough, and in our test a gap of 1.2 eV gave ZnO the wrong strongest line. They grow fast as a gap narrows, so any error in the gap shows in them, and a laser of 2.33 eV that is near the real gap, or above it, gives other strengths, by resonance.", "Polar modes are given at their transverse frequencies, with only the Raman area that is scattered within about 15 cm⁻¹ of those. Their longitudinal and oblique waves scatter at other frequencies, up to 335 cm⁻¹, and are left out of the lines, the total and the shares.", "The remaining notes are on the crystal's structure and ground state.", "In r²SCAN+rVV10, a gap as narrow as this crystal's is often half the real one, or less."]}, "run_times": {"this_property": ["r²SCAN+rVV10 finite-difference Γ-point phonons with their ground state, 2 runs (8 atoms): 10 min (200 k-points) and 16 min (720 k-points) on 16 vCPUs (AMD EPYC).", "r²SCAN DFPT permittivity and Born charges with their ground state, 2 runs (8 atoms): 68 min (200 k-points) and 2.4 h (720 k-points) on 32 vCPUs (AMD EPYC).", "r²SCAN DFPT Raman tensors and χ⁽²⁾ with their ground state, 2 runs (8 atoms, 12×12×12 non-uniform k-mesh for the field's response in a reduced basis): 68 min (5×5×5 k-mesh) and 2.9 h (4×4×4 k-mesh) on 16 vCPUs.", "Together these used 184 vCPU-hours."]}}